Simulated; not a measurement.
{"formula": "TiPt6In", "space_group": "P4/mmm", "property": "plasma frequency and Fermi velocity", "method": {"name": "r²SCAN", "program": "The DFT code and BoltzTraP2 26.3.1", "known_error": "In our tests on 28 metals, its plasma frequencies missed the measured ones by 13% in the median and were mostly too high, most of all in the magnets Fe and FeSn, at 1.7 and 2.6 times the measured."}, "notes": ["BoltzTraP2 interpolated the bands from 1014 irreducible k-points. The sums over the Fermi surface are at 300 K, without spin–orbit coupling. The plasma frequency is Drude's, unscreened. All electrons are taken to have one mean free path λ, which isn't calculated. Correlations that make electrons heavier are left out."], "structure": {"cell": {"a": 3.963, "c": 7.945}, "sites": [["Ti", "1a", 0, 0, 0], ["Pt", "1c", 0.5, 0.5, 0], ["Pt", "1d", 0.5, 0.5, 0.5], ["Pt", "4i", 0, 0.5, 0.2377], ["In", "1b", 0, 0, 0.5]], "relaxed_in": "r²SCAN", "starting_structure": "a calculated one from the Alexandria database"}, "values": {"plasma_frequency_eV": 3.38, "rms_fermi_velocity_1e5_m_per_s": 3.6, "resistivity_times_mean_free_path_1e-16_ohm_m2": 17.3, "lowest_plasma_frequency_eV": 3.32, "highest_plasma_frequency_eV": 3.4, "resistivity_times_mean_free_path_along_best_axis_1e-16_ohm_m2": 17.0, "resistivity_times_mean_free_path_along_worst_axis_1e-16_ohm_m2": 17.8}, "ground_state": {"method": "r²SCAN", "program": "dft", "energy_above_hull_meV_per_atom": 0, "magnetic_order": "none"}, "notes_on_the_results": {"notes": ["The plasma frequency is 3.40 eV in the ab plane and 3.32 along c, with a root mean square of 3.38. On their own k-mesh, these sums have 0.53 states per eV and atom at the Fermi level.", "The resistivity times λ is 17.0 × 10⁻¹⁶ Ω m² in the ab plane and 17.8 along c, with a harmonic mean of 17.3."]}, "run_times": {"this_property": ["r²SCAN single point with band energies, 2 runs (8 atoms, 384 k-points): 15 s (bands at 72 k-points) and 18 s (bands at 165 k-points) on 4 vCPUs (AMD EPYC).", "r²SCAN single point with band energies, 5 runs (8 atoms, 384 k-points): from 9 s (bands at 320 k-points) to 20 s (bands at 1,014 k-points) on 16 vCPUs (AMD EPYC), summing to 64 s.", "BoltzTraP2, band interpolation and Boltzmann transport, 4 runs (8 atoms, 8 bands): from 4 s (72 irreducible k-points) to 11 s (1,014 irreducible k-points) on 4 vCPUs (AMD EPYC), summing to 26 s.", "Together these used 21 vCPU-minutes."]}}